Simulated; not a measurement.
{"formula": "Dy2Mn12P7", "space_group": "P-6", "property": "a calculation that gave no result", "of": {"calculation": "a search for hops in a learned potential", "settings": {"ion": "P", "by": "vacancy"}}, "method": {"name": "a search for hops in a learned potential, for the crystal as relaxed in r²SCAN", "program": "UPET 0.3.1, and our DFT code"}, "notes": ["The remaining notes are on the crystal's structure and ground state.", "Dy is calculated as trivalent, with its 4f electrons held in the core, so their moment and levels are left out. Its PAW file is pslibrary's, regenerated with an added f projector that was set by agreement with VASP.", "r²SCAN can give a metal moments that are too large, or that the real one lacks, and can choose the wrong order.", "r²SCAN's large moments on Mn made several metals' volumes over 5% too large in our tests."], "caution": "The crystal's structure or ground state is in some doubt; see the notes after the results.", "structure": {"cell": {"a": 9.639, "c": 3.673}, "sites": [["Dy", "1a", 0, 0, 0], ["Dy", "1d", "1/3", "2/3", 0.5], ["Mn", "3j", 0.0986, 0.3821, 0], ["Mn", "3j", 0.3917, 0.2178, 0], ["Mn", "3k", 0.0511, 0.7645, 0.5], ["Mn", "3k", 0.5356, 0.1046, 0.5], ["P", "1e", "2/3", "1/3", 0], ["P", "3j", 0.0833, 0.6209, 0], ["P", "3k", 0.2485, 0.0445, 0.5]], "relaxed_in": "r²SCAN", "starting_structure": "a calculated one from the Materials Project"}, "ground_state": {"method": "r²SCAN", "program": "our DFT code", "energy_above_hull_meV_per_atom": 0, "magnetic_order_without_4f_moments": "antiferromagnetic"}, "notes_on_the_results": {"notes": ["No barrier is given for P by vacancies in all three directions, since the lowest path that was found between P's own sites needs a hop of 4.02 Å, while Mn's lie 2.31 Å from them, so that a cycle of jumps through those, which isn't tried, may be lower. So DFT had no sound path to calculate. The search ran in the learned potential PET-OMat, in a supercell of 126 atoms that repeats every 10.3 Å, with the crystal's lattice held. The vacancy and its saddles were then relaxed again in a cell of 252 atoms (12.1 Å), whose energies are given. The vacancy is split, with one P between two empty sites, P1 and P1, that lie 3.67 Å apart (that P has 9 Mn at 2.34 to 2.65 Å). It is 0.23 eV higher at P1, 0.96 eV higher at P2 and 1.40 eV higher at P3. Energies are counted from the vacancy's lowest form. The vacancy's lowest hops are one from the split form on P1/P1 to P1, of 1.83 Å along c, with its saddle at 0.48 eV; one from the split form on P1/P1 to P2, in which 2 atoms move, but not in step, by 3.56 and 1.83 Å, at 2.24 eV; one from P1 to P2, of 3.56 Å along ⟨2 −1 0⟩, at 2.25 eV; one from P2 to P2, of 3.67 Å along c, at 3.10 eV; one from the split form on P1/P1 to P3, in which 2 atoms move, but not in step, by 4.02 and 1.83 Å, at 3.39 eV. Of 18 candidate hops, 12 were followed to a saddle, and 2 of those proved to be several hops in a row. The search dropped 4 of the 18 beforehand, for lying over about 5 eV halfway or for sliding to another resting place. As the potential relaxes them, without DFT, the hops that it followed to a saddle cross the crystal in all three directions at 4.09 eV, which fails a check and may be far off. That figure doesn't count as a value. Every barrier, place, length and energy here, but the perfect crystal's, comes from structures that the learned potential relaxed and DFT didn't. In the supercell the potential has 0.49 eV for the saddle that limits its own easiest path, and on the same structures, with no atom moved, a second potential, MACE-MPA-0, has 0.29 eV.", "The remaining notes are on the crystal's structure and ground state.", "A non-collinear magnetic order, of which none was calculated, is likely to be lower.", "In its magnetic order, a distortion strains the crystal by up to 0.3% and shifts atoms by up to 0.04 Å, which is averaged out in the structure that is given."]}, "run_times": {"this_calculation": ["The learned potential PET-OMat, relaxations and nudged elastic bands for a vacancy's hops, then single points of the smaller cell in MACE-MPA-0 (125 atoms, at least 12 paths, minima and saddles relaxed again with 251 atoms): 41 min on 16 vCPUs (Intel Xeon)."]}}